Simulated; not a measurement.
{"material": "amorphous As₂₄S₇₆", "family": "infrared chalcogenide glasses", "design": {"base": "S", "second": "As", "second_percent": 24, "third": null, "third_percent": 0, "fourth": null, "fourth_percent": 0}, "nominal_atomic_percent": {"As": 24.0, "S": 76.0}, "method": "A learned potential (a NEP) cooled 6 melts of about 100 atoms (starting temperature 1200 K) at 0.7 K/ps, under 0.3 GPa, and another, PET-MAD, annealed them. r²SCAN+rVV10 then relaxed each glass's atoms and volume at 0 K. The melts were cooled under a load, which was chosen to bring six trial glasses near their measured densities. So fast a quench leaves more disorder than a real glass has, and the composition may really crystallise or unmix. VASP then calculated the cells in r²SCAN+rVV10 at one k-point, without spin. A cell counts as relaxed if no force is over 0.15 eV/Å. A learned potential proposes how the ions follow a strain or a field, and directions in which it slides are pinned. That can leave one cell's modulus a fifth too high. The moduli are Voigt's averages, an upper bound. Neighbours are counted within 0.4 Å of the sum of their covalent radii but not across four-membered rings, and their means are over the atoms. The mean bond length averages each kind of bond's median. The formation energy is from the elements' crystals and molecules, whose runs had their own cutoff and k-meshes, with no correction. The electrons' responses are plain r²SCAN's. The spectrum is of independent electrons on a finer mesh, with the empty bands raised by HSE06's shift. Tauc's line is fitted where α is 100,000 to 400,000 per cm. The index is at 1550 nm, from that spectrum alone. The index leaves out the defects' absorption, below the Tauc gap or under 0.25 eV in r²SCAN. A nearly gapless cell's index can be a fifth from the others'.", "check_against_measurements": {"summary": "Against measurements on chalcogenide films and glasses, this method's mean error, and its root-mean-square error in a change, were: density 3% low and 4% (32 cases, and 1 with no value); Young's modulus 14% low and 20% (32 cases); index 7% high and 11% (18 cases); dielectric constant κ 4% high and 24% (8 cases, and 2 with no value); Tauc gap 22% low and 29% (27 cases). Over amorphous materials of all sorts, they were 1% high and 2% for 50 bond lengths, and 1% high and 13% for 53 coordination numbers. Between like materials the Tauc gap did no better than predicting no change. There were too few cases to judge dielectric constant κ. No formation energy or thermal conductivity was compared.", "properties": {"density": {"bar": "met", "least_change_taken_as_resolved": "10%"}, "Young's modulus": {"bar": "missed, with an error in a change of 20%, against a bar of 13% and 44% for predicting no change", "least_change_taken_as_resolved": "22%"}, "refractive index": {"bar": "missed, with an error in a change of 11%, against a bar of 3.5% and 22% for predicting no change", "least_change_taken_as_resolved": "13%"}, "mean bond length": {"bar": "missed, with an error in a change of 2.7% among films, against a bar of 2% and 22% for predicting no change", "least_change_taken_as_resolved": "4%"}, "mean coordination number": {"bar": "missed, with an error in a change of 13% (15% among films), against a bar of 10% and 69% for predicting no change", "least_change_taken_as_resolved": "17%"}}, "failed": {"Tauc gap, between like materials": "an error in a change of 29%, against a bar of 9% and 24% for predicting no change"}}, "remarks": ["Tauc's line is fitted to the cells' mean r²SCAN spectrum of independent electrons, raised by that much, where α is 100,000 to 400,000 cm⁻¹."], "density_g_per_cm3": {"mean": 2.664, "standard_error": 0.028, "cells": 6}, "youngs_modulus_gpa": {"mean": 12.625, "standard_error": 0.767, "cells": 5}, "refractive_index": {"mean": 2.309, "standard_error": 0.024, "cells": 4}, "static_dielectric_constant": {"mean": 6.672, "standard_error": 0.094, "cells": 3}, "tauc_gap_ev": {"mean": 2.224, "standard_error": 0.04, "cells": 4}, "mean_coordination": {"mean": 2.233, "standard_error": 0.008, "cells": 6}, "mean_bond_length_angstrom": {"mean": 2.201, "standard_error": 0.001, "cells": 6}, "formation_energy_ev_per_atom": {"mean": 0.002, "standard_error": 0.002, "cells": 6}, "reuss_lower_bound_on_youngs_modulus_gpa": 10.864, "neighbours": {"As": {"S": {"number": 3.021, "median_distance_angstrom": 2.285}}, "S": {"As": {"number": 0.954, "median_distance_angstrom": 2.285}, "S": {"number": 1.026, "median_distance_angstrom": 2.045}}}, "spectrum": {"note": "Near and below the gap it includes the defect states that so fast a quench leaves.", "photon_energy_ev": [1.2, 1.7, 2.2, 2.7, 3.2, 3.7, 4.2, 4.7, 5.2], "epsilon_2": [0.59, 0.463, 0.32, 0.845, 2.708, 4.644, 5.744, 6.299, 6.572]}, "notes_on_the_results": {"remarks": ["Cell 4 gave no response to a field. Its gap in r²SCAN is under 0.25 eV, which is too narrow for a finite field.", "Cell 6 gave no elastic constants. The learned potential, which proposes the ions' moves, kept sliding into other minima.", "HSE06's highest filled and lowest empty levels at Γ, which may be a defect's, lie 0.79, 2.23, 1.05, 0.25 eV apart in the cells. It puts the six levels on each side of the gap 0.64 eV further apart, on average, than r²SCAN does.", "The cells' own indices are 2.261, 2.314, 2.287, 2.371, and those cells' mean density is 2.671 g/cm³."]}, "run_times": ["melt and quench on a learned NEP in LAMMPS, and an anneal on PET-MAD-S 1.6, 6 runs (100 atoms): 967 to 1,503 s each on 4 vCPUs (AMD EPYC).", "r²SCAN+rVV10 relaxation in VASP, 6 runs (100 atoms): 519 to 1,876 s each on 16 vCPUs (AMD EPYC).", "r²SCAN response to a field in VASP, 3 runs (100 atoms): 1,261 to 2,832 s each on 16 vCPUs (AMD EPYC, Intel Xeon).", "r²SCAN+rVV10 force constants in VASP, 3 runs (100 atoms): 570 to 710 s each on 16 vCPUs (AMD EPYC).", "r²SCAN+rVV10 elastic constants in VASP, 5 runs (100 atoms): 806 to 1,682 s each on 16 vCPUs (AMD EPYC, Intel Xeon).", "HSE06 levels in VASP, 4 runs (100 atoms): 149 to 1,571 s each on 16 vCPUs (AMD EPYC, Intel Xeon).", "r²SCAN optical spectrum in VASP, 4 runs (100 atoms): 352 to 849 s each on 16 vCPUs (AMD EPYC, Intel Xeon).", "r²SCAN response to a field in VASP, with no result: 214 s on 16 vCPUs (AMD EPYC).", "r²SCAN+rVV10 elastic constants in VASP, with no result: 365 s on 16 vCPUs (AMD EPYC)."]}